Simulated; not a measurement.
{"formula": "Y3O4Cl", "space_group": "Cmcm", "property": "effective masses", "method": {"name": "r²SCAN without spin–orbit coupling or phonons, as the bare bands' conductivity masses, averaged over each edge's carriers at 300 K", "program": "The DFT code and BoltzTraP2 26.3.1", "known_error": "In our tests against HSE06 with spin–orbit coupling, r²SCAN's mean masses were 8% off for the electrons of 12 semiconductors and 13% off for the holes of nine, which were mostly too light."}, "notes": ["A carrier's mass is the harmonic mean over directions.", "The distance to the next band is the least at one k-point, among the states within 0.1 eV of the edge.", "The remaining notes are on the crystal's structure and ground state.", "The gap in r²SCAN is typically 20 to 30% too narrow, by our tests."], "values": {"electron_mass_mₑ": 0.55, "electron_masses_by_direction_mₑ": {"along a": 0.42, "along c": 0.57, "along b": 0.75}, "electron_density_of_states_mass_mₑ": 0.54, "effective_density_of_conduction_states_at_300_K_per_cm3": 1e+19, "conduction_bottom_at": "Γ", "distance_to_the_next_conduction_band_eV": 0.48, "hole_mass_mₑ": 2.2, "hole_masses_by_direction_mₑ": {"along a": 1.5, "along b": 2.0, "along c": 5.3}, "hole_density_of_states_mass_mₑ": 2.2, "effective_density_of_valence_states_at_300_K_per_cm3": 8.3e+19, "valence_top_at": "Γ", "distance_to_the_next_valence_band_eV": 0.0}, "structure": {"cell": {"a": 4.025, "b": 11.62, "c": 11.602}, "sites": [["Y", "4c", 0, 0.3763, 0.25], ["Y", "8f", 0, 0.3204, 0.6013], ["O", "4c", 0, 0.5611, 0.25], ["O", "4c", 0, 0.8022, 0.25], ["O", "8f", 0, 0.267, 0.0886], ["Cl", "4a", 0, 0, 0]], "relaxed_in": "r²SCAN", "starting_structure": "a calculated one from the Materials Cloud three-dimensional crystals database, as copied in the data set Massive Atomic Diversity"}, "ground_state": {"method": "r²SCAN", "program": "dft", "energy_above_hull_meV_per_atom": 13, "magnetic_order": "none"}, "run_times": {"this_property": ["r²SCAN single point with band energies (16 atoms, 40 k-points, bands at 40 k-points): 26 s on 4 vCPUs (Intel Xeon).", "r²SCAN single point with band energies, 4 runs (16 atoms, 40 k-points): from 9 s (bands at 102 k-points) to 17 s (bands at 320 k-points) on 16 vCPUs (AMD EPYC), summing to 55 s.", "BoltzTraP2, band interpolation and Boltzmann transport (16 atoms, 7 bands, 264 irreducible k-points): 6 s on 4 vCPUs (AMD EPYC).", "Together these used 17 vCPU-minutes."]}}